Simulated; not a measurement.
{"formula": "Mo2Ga4Al3", "space_group": "C2/m", "property": "orbital make-up of the electronic states", "method": {"name": "r²SCAN, with Löwdin's projections of the states", "program": "our DFT code", "known_error": "In our tests on 61 crystals, our DFT code and VASP agreed within 0.05 eV on a centre and 1 point on a share nine times in ten, but another choice of orbitals often changes a share by 10 to 60% of itself, and typically moves a centre by 0.1 eV, or by 0.3 for an early metal's d and 0.7 for a metal's p."}, "notes": ["Our DFT code projects the states on free atoms' orbitals, made orthogonal by Löwdin's method, and our own script averages over energy, so counts and shares are approximate.", "A shell's centre is the mean energy of the middle 80% of its filled states, over all its element's atoms, and its marks are the means around their 10% and 90% points. Its count includes its share of the bonds, so a formally empty shell has one too.", "Energies are from the Fermi level, and states are counted down to −17 eV. A shell may have gaps between its marks, so its centre is a mean and needn't be a level. Weight in a distant band can pull a mark far out, and the centre too.", "Densities of states are of both spins, and are converged to about 5%, except beside narrow peaks and in dips. Those at the Fermi level are averaged over about 0.1 eV, so beside a steep edge they take in its tail.", "The rest of the states lies in shells that aren't named, such as most elements' outer s, or in no orbital, as between the atoms. Most metals' empty p shells aren't projected on, so their neighbours' counts and shares take in part of that weight."], "structure": {"cell": {"a": 9.239, "b": 3.619, "c": 8.527, "beta": 109.65}, "sites": [["Mo", "4i", 0.3506, 0, 0.7839], ["Ga", "4i", 0.0195, 0, 0.6716], ["Ga", "4i", 0.3243, 0, 0.1103], ["Al", "2a", 0, 0, 0], ["Al", "4i", 0.3279, 0, 0.4489]], "relaxed_in": "r²SCAN", "starting_structure": "a calculated one from the Alexandria database"}, "values": {"filled_shells": {"Mo 4d": {"electrons_per_atom": 5.7, "centre_eV": -2.67, "lower_mark_eV": -5.9, "upper_mark_eV": -0.9}, "Ga 4s": {"electrons_per_atom": 0.9, "centre_eV": -7.45, "lower_mark_eV": -11.3, "upper_mark_eV": -2.8}, "Ga 4p": {"electrons_per_atom": 2.2, "centre_eV": -4.71, "lower_mark_eV": -9.5, "upper_mark_eV": -1.6}, "Al 3p": {"electrons_per_atom": 1.9, "centre_eV": -4.95, "lower_mark_eV": -9.9, "upper_mark_eV": -1.8}}, "states_at_the_fermi_level_per_eV_per_atom": 0.38, "mean_states_per_eV_per_atom_in_ranges_from_the_fermi_level": {"−1.5 to 0 eV": 0.27, "−0.3 to 0 eV": 0.3, "0 to 0.3 eV": 0.41, "0 to 1.5 eV": 0.47}, "shares_at_the_fermi_level_percent": {"Mo 4d": 52, "Ga 4p": 16, "Al 3p": 16, "Ga 4s": 9, "the rest": 8}, "states_at_the_fermi_level_per_eV_per_atom_of_its_element": {"Mo 4d": 0.88, "Ga 4s": 0.072, "Ga 4p": 0.14, "Al 3p": 0.18}}, "ground_state": {"method": "r²SCAN", "program": "our DFT code", "energy_above_hull_meV_per_atom": 87, "magnetic_order": "none"}, "notes_on_the_results": {"notes": ["Within 1.5 eV of the Fermi level the density of states, per eV and atom and averaged over about 0.1 eV, is highest (0.55) at +1.40 eV. Within 1.5 eV of the Fermi level it is lowest (0.064) at −0.45 eV."]}, "run_times": {"this_property": ["Our DFT code, r²SCAN single point with density of states (9 atoms, 11×11×11 k-mesh, 20×20×20 k-mesh for the density of states): 80 s on 16 vCPUs (AMD EPYC)."]}}